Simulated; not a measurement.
{"material": "amorphous SiO₂/largely crystalline HfO₂ with an oxide layer of Po, at 3.6×10¹⁴ cations/cm²", "family": "thinner and thicker dipole layers between amorphous silica and largely crystalline hafnia", "design": {"dopant": "Po", "codopant": null, "share": 50, "cations": 4}, "added_cations_1e14_per_cm2": {"Po": 3.63}, "method": "Learned potentials made this structure. NEP89 quenched the two films, and PET-MAD relaxed them, and then, with every mass set to 25 u, melted the middle of the stack at 5000 K, held it at 3200 K for 4.5 ps, cooled it to 1400 K in 9 ps and then to 100 K, and relaxed it. r²SCAN at 500 eV (PAW, Γ point, dipole correction) then relaxed it for up to 12 steps, towards 0.12 eV/Å. Atoms tagged 0 stayed where the potentials put them, and those tagged 2 moved as one body. The undoped stacks' and crystalline oxides' values were calculated beforehand in the DFT code, with the same PAW files. A threshold shift is the vacuum step of a blank, which is the same stack with a layer of HfO₂, less this stack's. The blank's layer has as many cations as this one. What HSE06 adds to the blank is taken from a blank with eight. No cell was tested for whether bonds still join the silica to the hafnia.", "check_against_measurements": "At this dose the method failed its check. With La, Al and Y, mean shifts from the blank were 0.165 V off, where predicting no shift gives 0.166, though the three came out in the measured order. From the stack with no layer, which wasn't the check's zero, they were 0.05 V off. The measured values were interpolated or scaled from other doses, and the other elements and quantities are unchecked at this one. No measured shift was compared for Po.", "limits": "There is no silicon channel, gate metal or fixed charge, and the layer was put at the interface by hand. The potentials have no explicit long-range electrostatics. PET-MAD's energies favour large dipoles more than r²SCAN's do, so it probably exaggerates differences between layers. The slab's free faces can set its gap. The melt's height is fixed by an assumed volume for each oxide, which the added thickness mostly repeats.", "note": "This is one small glass. Its step scatters from glass to glass by 0.6 to 1.2 V, depending on the layer, so only the mean of many is a prediction. A state's shares are as the DFT code divides it among the atoms, and another division would give other shares.", "zero_of_the_shifts": "The blank only adds HfO₂ to HfO₂, which should shift nothing, yet its vacuum step lies 0.21 ± 0.05 V from that of the stack with no layer, for an unknown cause. So the zero of these shifts is unsure by about that much, and those from the blank were mostly more negative than the measured ones.", "threshold_shift_of_all_cells_V": {"mean": -0.795, "standard_error": 0.072, "cells": 125, "mean_from_the_stack_with_no_layer": -0.567}, "r2SCAN": {"vacuum_step_hafnia_less_silica_eV": -0.348, "slab_gap_eV": 2.786, "highest_filled_state_shares": {"O": 0.95, "Si": 0.0, "Hf": 0.05, "Po": 0.0}, "lowest_empty_state_shares": {"O": 0.46, "Si": 0.03, "Hf": 0.01, "Po": 0.51}, "threshold_shift_V": -1.162, "largest_force_left_eV_per_angstrom": 0.075, "dopants": {"Po": {"effective_coordination_number": 3.7, "oxygen_bond_angstrom": 2.074, "share_of_its_oxygens_on_Si": 0.67, "share_of_its_oxygens_on_Hf": 0.33}}, "Si_O_Si_bridges": 41, "oxygens_on_one_Si": 14, "O_O_bonds": 0}, "structure_from_the_learned_potentials": {"cell_angstrom": [10.5, 10.5, 28.0], "elements": "O O O O O O Si O Si Si Si O O O O O Si Si Si O O O O O O Si Si Si O O O Si O O O O Si O O O O Si O O O O Si Si O O Si Si O O Si O O O O O Si Si Si Si O O O Si O O O Si O O Hf O O Hf O Hf O O O Hf O Hf O O O O Hf O Hf Hf Hf Hf O O O O O O Hf O O O Hf O Hf O O O O Hf O O Hf Hf O O O Hf O O Hf O Hf O O O Hf Hf O O O Hf Hf O O O O Hf O O Po O O O Po O O Po Po O O O", "tags": "101110011011010001010010011000100001011110010000100011110011111001010101211122122221221112212111211211222111121122221212211221122111221221112221111111111111", "positions_angstrom": [[7.846, 2.548, 9.845], [5.072, 6.774, 6.441], [5.837, 4.491, 9.536], [7.036, 6.468, 13.49], [9.329, 6.401, 12.154], [7.881, 7.636, 6.104], [1.552, 8.604, 6.446], [6.117, 8.8, 10.634], [4.266, 4.937, 9.67], [4.148, 9.952, 6.279], [6.718, 3.524, 10.522], [4.064, 6.225, 10.654], [2.979, 3.093, 6.348], [3.601, 2.187, 12.746], [3.766, 5.393, 8.171], [9.77, 1.144, 8.536], [4.413, 2.364, 6.58], [5.9, 9.104, 12.209], [8.202, 1.289, 8.94], [3.519, 3.656, 10.412], [1.189, 4.68, 7.93], [5.832, 3.13, 6.272], [1.651, 0.071, 12.437], [2.469, 7.542, 7.311], [9.342, 5.638, 5.383], [1.919, 3.027, 15.264], [4.093, 2.295, 11.181], [9.357, 4.074, 5.83], [6.7, 7.83, 8.296], [0.802, 9.751, 7.31], [0.538, 6.79, 10.012], [0.252, 5.694, 8.791], [4.373, 0.968, 5.732], [9.897, 6.681, 7.791], [2.63, 5.498, 5.848], [8.618, 7.959, 10.122], [3.447, 0.871, 8.733], [7.517, 4.426, 11.574], [0.844, 9.906, 9.903], [2.881, 6.462, 13.03], [2.697, 8.454, 11.202], [7.42, 2.819, 6.552], [1.883, 1.278, 8.55], [0.891, 6.039, 14.747], [0.444, 3.66, 5.742], [4.423, 2.023, 8.168], [1.805, 4.212, 6.473], [0.62, 0.262, 8.549], [5.691, 2.508, 11.237], [3.784, 10.035, 7.871], [9.432, 7.019, 6.25], [6.34, 7.835, 6.718], [4.857, 7.897, 12.611], [9.903, 4.594, 9.719], [7.3, 8.729, 9.552], [2.951, 1.851, 15.665], [8.34, 2.939, 5.144], [7.462, 1.465, 7.485], [2.698, 4.215, 14.41], [3.698, 0.945, 10.336], [1.823, 5.386, 13.63], [8.641, 6.478, 13.715], [3.596, 7.253, 11.818], [3.541, 6.37, 6.896], [8.438, 3.956, 7.228], [7.719, 10.291, 9.35], [2.795, 9.296, 5.574], [9.877, 7.445, 10.981], [5.598, 9.187, 6.154], [8.3, 0.791, 14.803], [0.24, 7.899, 5.707], [1.401, 9.406, 11.328], [7.742, 3.057, 20.838], [0.797, 2.411, 14.185], [7.819, 6.342, 18.721], [5.953, 8.651, 15.605], [7.741, 10.058, 20.839], [3.903, 1.303, 21.336], [5.634, 5.517, 15.737], [1.238, 6.552, 22.431], [7.785, 1.305, 22.796], [10.27, 6.554, 21.037], [10.269, 3.054, 21.039], [8.13, 3.12, 18.623], [2.532, 4.803, 22.807], [1.238, 3.052, 22.431], [6.055, 6.995, 18.166], [5.146, 0.015, 12.486], [4.778, 3.18, 17.139], [7.785, 4.805, 22.794], [6.492, 3.052, 22.425], [3.631, 8.338, 19.129], [9.155, 4.803, 21.323], [10.203, 5.188, 16.144], [2.394, 6.644, 18.715], [7.77, 10.214, 18.612], [0.092, 1.303, 22.851], [3.568, 9.952, 16.987], [8.785, 8.318, 19.165], [5.345, 1.302, 22.857], [8.559, 9.486, 16.921], [3.639, 6.716, 17.107], [1.238, 10.052, 22.431], [0.091, 4.804, 22.853], [2.491, 6.556, 20.849], [1.043, 3.709, 16.424], [10.259, 8.257, 17.658], [6.681, 4.565, 18.6], [4.711, 1.221, 17.414], [10.268, 10.052, 21.04], [3.579, 1.094, 19.069], [8.633, 3.442, 16.67], [5.016, 10.053, 21.044], [6.492, 6.552, 22.424], [2.532, 1.306, 22.808], [5.345, 8.302, 22.856], [7.684, 9.257, 14.987], [9.155, 1.303, 21.324], [1.098, 8.256, 19.184], [2.49, 3.057, 20.848], [7.742, 6.556, 20.838], [4.958, 5.062, 17.621], [3.634, 5.052, 19.159], [2.533, 8.305, 22.805], [3.904, 8.302, 21.334], [0.112, 8.568, 11.889], [7.284, 2.256, 15.618], [5.345, 4.802, 22.856], [7.784, 8.304, 22.793], [8.924, 1.3, 19.188], [4.885, 8.362, 17.238], [2.323, 9.938, 18.664], [0.091, 8.301, 22.853], [5.016, 3.052, 21.044], [9.062, 5.089, 14.404], [6.492, 10.051, 22.426], [9.156, 8.302, 21.323], [8.89, 6.574, 17.07], [9.646, 1.71, 12.005], [6.668, 3.404, 14.176], [5.016, 6.552, 21.042], [3.903, 4.802, 21.335], [2.49, 10.059, 20.849], [9.149, 4.778, 19.201], [10.388, 0.735, 13.525], [9.019, 7.818, 14.537], [7.27, 9.175, 13.022], [5.506, 1.036, 15.342], [5.608, 5.072, 13.833], [1.096, 4.757, 12.32], [0.833, 6.463, 17.422], [3.91, 0.597, 14.041], [9.703, 4.065, 11.714], [0.803, 9.924, 17.361], [6.884, 1.637, 17.617], [5.865, 9.947, 18.216]]}, "structure_after_r2SCAN": {"cell_angstrom": [10.5, 10.5, 28.0], "elements": "O O O O O O Si O Si Si Si O O O O O Si Si Si O O O O O O Si Si Si O O O Si O O O O Si O O O O Si O O O O Si Si O O Si Si O O Si O O O O O Si Si Si Si O O O Si O O O Si O O Hf O O Hf O Hf O O O Hf O Hf O O O O Hf O Hf Hf Hf Hf O O O O O O Hf O O O Hf O Hf O O O O Hf O O Hf Hf O O O Hf O O Hf O Hf O O O Hf Hf O O O Hf Hf O O O O Hf O O Po O O O Po O O Po Po O O O", "tags": "101110011011010001010010011000100001011110010000100011110011111001010101211122122221221112212111211211222111121122221212211221122111221221112221111111111111", "positions_angstrom": [[7.868, 2.556, 9.845], [5.072, 6.774, 6.441], [5.831, 4.435, 9.47], [7.106, 6.514, 13.427], [9.375, 6.389, 12.046], [7.881, 7.636, 6.104], [1.552, 8.604, 6.446], [6.06, 8.733, 10.544], [4.272, 4.895, 9.641], [4.148, 9.952, 6.279], [6.709, 3.511, 10.493], [4.096, 6.17, 10.629], [2.979, 3.093, 6.348], [3.615, 2.125, 12.71], [3.766, 5.393, 8.171], [9.77, 1.144, 8.536], [4.413, 2.364, 6.58], [5.886, 9.029, 12.122], [8.202, 1.289, 8.94], [3.523, 3.62, 10.384], [1.189, 4.68, 7.93], [5.832, 3.13, 6.272], [1.679, 0.028, 12.428], [2.469, 7.542, 7.311], [9.342, 5.638, 5.383], [1.878, 2.918, 15.213], [4.096, 2.263, 11.16], [9.357, 4.074, 5.83], [6.7, 7.83, 8.296], [0.802, 9.751, 7.31], [0.58, 6.811, 9.97], [0.252, 5.694, 8.791], [4.373, 0.968, 5.732], [9.897, 6.681, 7.791], [2.63, 5.498, 5.848], [8.64, 7.985, 10.074], [3.447, 0.871, 8.733], [7.443, 4.456, 11.548], [0.881, 9.894, 9.888], [2.881, 6.339, 12.968], [2.702, 8.389, 11.192], [7.42, 2.819, 6.552], [1.883, 1.278, 8.55], [0.837, 5.897, 14.625], [0.444, 3.66, 5.742], [4.423, 2.023, 8.168], [1.805, 4.212, 6.473], [0.62, 0.262, 8.549], [5.695, 2.476, 11.2], [3.784, 10.035, 7.871], [9.432, 7.019, 6.25], [6.34, 7.835, 6.718], [4.876, 7.8, 12.566], [9.913, 4.614, 9.722], [7.299, 8.73, 9.536], [2.893, 1.714, 15.567], [8.34, 2.939, 5.144], [7.462, 1.465, 7.485], [2.658, 4.076, 14.332], [3.702, 0.911, 10.324], [1.816, 5.25, 13.552], [8.713, 6.456, 13.598], [3.595, 7.178, 11.792], [3.541, 6.37, 6.896], [8.438, 3.956, 7.228], [7.699, 10.302, 9.364], [2.795, 9.296, 5.574], [9.903, 7.462, 10.917], [5.598, 9.187, 6.154], [8.291, 0.725, 14.549], [0.24, 7.899, 5.707], [1.435, 9.381, 11.312], [7.626, 2.975, 20.522], [0.694, 2.308, 14.19], [7.714, 6.269, 18.421], [5.884, 8.63, 15.304], [7.625, 9.976, 20.523], [3.787, 1.221, 21.02], [5.528, 5.503, 15.429], [1.121, 6.47, 22.115], [7.669, 1.223, 22.48], [10.153, 6.472, 20.721], [10.152, 2.972, 20.723], [8.038, 3.038, 18.369], [2.416, 4.721, 22.491], [1.122, 2.97, 22.115], [5.96, 6.924, 17.851], [5.095, -0.098, 12.404], [4.775, 3.108, 16.795], [7.669, 4.722, 22.478], [6.376, 2.969, 22.11], [3.53, 8.276, 18.799], [9.039, 4.721, 21.007], [10.12, 5.015, 16.012], [2.308, 6.563, 18.42], [7.664, 10.131, 18.355], [-0.025, 1.22, 22.536], [3.5, 9.879, 16.654], [8.677, 8.232, 18.847], [5.229, 1.22, 22.541], [8.492, 9.442, 16.66], [3.524, 6.652, 16.792], [1.122, 9.969, 22.116], [-0.025, 4.722, 22.537], [2.375, 6.474, 20.534], [1.032, 3.614, 16.382], [10.172, 8.163, 17.337], [6.598, 4.494, 18.27], [4.621, 1.155, 17.155], [10.152, 9.97, 20.724], [3.456, 1.018, 18.756], [8.599, 3.337, 16.402], [4.9, 9.97, 20.728], [6.376, 6.469, 22.109], [2.416, 1.224, 22.492], [5.228, 8.219, 22.54], [7.66, 9.167, 14.785], [9.039, 1.221, 21.008], [0.992, 8.207, 18.86], [2.374, 2.975, 20.532], [7.626, 6.474, 20.522], [4.872, 4.986, 17.302], [3.54, 4.972, 18.829], [2.417, 8.223, 22.489], [3.788, 8.22, 21.018], [0.115, 8.577, 11.849], [7.216, 2.164, 15.396], [5.229, 4.72, 22.54], [7.668, 8.222, 22.477], [8.839, 1.208, 18.885], [4.789, 8.28, 16.927], [2.219, 9.854, 18.335], [-0.026, 8.219, 22.537], [4.9, 2.97, 20.728], [9.072, 4.982, 14.156], [6.376, 9.969, 22.11], [9.04, 8.22, 21.007], [8.778, 6.47, 16.754], [9.715, 1.748, 11.91], [6.706, 3.385, 13.993], [4.9, 6.469, 20.726], [3.787, 4.72, 21.019], [2.374, 9.976, 20.533], [9.066, 4.701, 18.871], [10.323, 0.685, 13.427], [9.113, 7.803, 14.395], [7.324, 9.149, 12.804], [5.459, 0.974, 15.096], [5.726, 5.059, 13.557], [1.096, 4.614, 12.236], [0.706, 6.332, 17.217], [3.842, 0.48, 13.918], [9.677, 4.051, 11.704], [0.76, 9.774, 16.936], [6.805, 1.562, 17.368], [5.77, 9.871, 17.917]]}, "run_times": ["melt and quench of 2 cells with the learned potential PET-MAD, 64 runs (156 atoms): 1,996 to 5,693 s each on 4 vCPUs (AMD EPYC, Intel Xeon).", "r²SCAN relaxation, 128 runs (156 atoms): 351 to 2,498 s each on 16 vCPUs (AMD EPYC, Intel Xeon).", "HSE06 single point, 4 runs (156 atoms): 860 to 1,402 s each on 16 vCPUs (AMD EPYC, Intel Xeon)."]}